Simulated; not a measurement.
{"formula": "Tm2ZnS4", "space_group": "Pnma", "property": "relaxed structure and ground state", "method": {"name": "revPBE+D3", "program": "our DFT code", "in_general": "The crystal is relaxed with density functional theory in our DFT code, a plane-wave PAW code, using revPBE+D3, with spin. That is revPBE, a GGA functional, with the D3(BJ) correction for dispersion forces. DFT starts from a learned potential's guess (PET-MAD or PET-OMat) where that lies near the starting structure, and from the starting structure too where the guess goes far. A few collinear magnetic orders are tried wherever a moment survives, and the relaxation keeps the starting symmetry unless such an order lowers it. All this is at 0 K, for perfectly ordered crystals, without zero-point energy, spin–orbit coupling or a Hubbard U.", "caveats": ["Tm's empty 4f level may really lie below the conduction band, and narrow the gap.", "Holding 4f in the core can leave false steps in formation energy against La and Lu, which keep it in the valence. We haven't measured them in revPBE+D3. A frozen 4f shell overstates the lanthanides' contraction. In our r²SCAN tests against measured cells, insulators' volumes were typically 2% too large with Pr or Nd and 1 to 2% too small with Dy to Tm, against 0.5% too large with Y, La or Lu.", "Our PAW files hold the 4f electrons of Tm in the core, as those of a trivalent ion, so its 4f moments and levels are left out unless a method treats that shell by name."]}, "notes": ["Tm is calculated as trivalent, with its 4f electrons held in the core, so their moment and levels are left out. Its PAW file is pslibrary's, regenerated by Quantum ESPRESSO 7.5's atomic code with an added f projector that was set by agreement with VASP."], "structure": {"cell": {"a": 13.154, "b": 7.675, "c": 6.228}, "sites": [["Tm", "4a", 0, 0, 0], ["Tm", "4c", 0.2343, 0.25, 0.4944], ["Zn", "4c", 0.4073, 0.25, 0.9098], ["S", "4c", 0.0721, 0.25, 0.745], ["S", "4c", 0.4104, 0.25, 0.2734], ["S", "8d", 0.1698, 0.5094, 0.24]], "relaxed_in": "revPBE+D3", "starting_structure": "a measured one from the Crystallography Open Database", "before_relaxation": {"space_group": "Pnma", "cell": {"a": 13.308, "b": 7.769, "c": 6.285}, "sites": [["Tm", "4a", 0, 0, 0], ["Tm", "4c", 0.2335, 0.25, 0.4944], ["Zn", "4c", 0.4074, 0.25, 0.9141], ["S", "4c", 0.0703, 0.25, 0.745], ["S", "4c", 0.41, 0.25, 0.279], ["S", "8d", 0.1682, 0.5129, 0.2421]]}}, "values": {"volume_Å3_per_atom": 22.46, "density_g_per_cm3": 5.61, "formation_energy_eV_per_atom": -1.77, "band_gap_eV": 2.37, "least_direct_gap_eV": 2.37, "magnetic_order_without_4f_moments": "none"}, "measured": ["Measured at an unlisted temperature: a = 13.308 Å, b = 7.769 Å and c = 6.285 Å (Lemoine et al., Acta Crystallographica C, 1990; COD 9007748). The relaxed volume is 3.2% smaller. In the measured cell, the relaxed fractional coordinates put every atom within 0.04 Å of its measured place."], "notes_on_the_results": {"notes": ["Relaxed Tm₂ZnS₄: space group Pnma, 28 atoms in the primitive cell, 22.46 Å³ per atom, 5.61 g/cm³", "Neighbours: Tm1 has 6 S (2 at 2.66, 2 at 2.67 and 2 at 2.69 Å) [TmS₆ octahedron, angles 85 to 95°]. Tm2 has 6 S at 2.64 to 2.71 Å [TmS₆ octahedron, angles 84 to 96°]. Zn has 4 S (1 at 2.27, 2 at 2.36 and 1 at 2.37 Å) [ZnS₄ tetrahedron, angles 102 to 117°]. S1 has 1 Zn at 2.37 Å and 3 Tm (1 at 2.64 and 2 at 2.67 Å). S2 has 1 Zn at 2.27 Å and 3 Tm (2 at 2.66 and 1 at 2.69 Å). S3 has 1 Zn at 2.36 Å and 3 Tm (1 at 2.68, 1 at 2.69 and 1 at 2.71 Å). The shortest Tm–Zn distance is 3.42 Å and Tm–Tm 3.84 Å.", "Formation energy: −1.770 eV per atom, from hcp Tm (space group P6_3/mmc), hcp Zn (space group P6_3/mmc) and orthorhombic S₈ (space group Fddd).", "Holding 4f in the core can leave false steps in formation energy against La and Lu, which keep it in the valence. We haven't measured them in revPBE+D3. A frozen 4f shell overstates the lanthanides' contraction. In our r²SCAN tests against measured cells, insulators' volumes were typically 2% too large with Pr or Nd and 1 to 2% too small with Dy to Tm, against 0.5% too large with Y, La or Lu. Tm's empty 4f level may really lie below the conduction band, and narrow the gap.", "Magnetism: no moments survive from a start with parallel spins. Tm's 4f moment is left out, since its 4f electrons are held in the core.", "Band gap (revPBE+D3): 2.37 eV, direct, at Γ."]}, "run_times": {"this_calculation": ["The learned potential PET-OMat, first guess at the structure, which DFT may not use (28 atoms): 7 s on 4 vCPUs (Intel Xeon).", "Our DFT code, revPBE+D3 single point, 2 runs (28 atoms): 56 s (64 k-points) and 66 s (18 k-points, spin-polarised) on 4 vCPUs (Intel Xeon).", "Our DFT code, revPBE+D3 relaxation (28 atoms, 18 k-points, 5 steps): 41 s on 16 vCPUs (AMD EPYC).", "Our DFT code, revPBE+D3 single point with band energies (28 atoms, 18 k-points, bands at 36 k-points): 26 s on 16 vCPUs (AMD EPYC).", "Our DFT code, revPBE+D3 single point with band energies (28 atoms, 18 k-points, bands at 4 k-points): 35 s on 4 vCPUs (Intel Xeon).", "s-dftd3, D3 dispersion energies at several volumes (28 atoms): 1 s on 4 vCPUs (Intel Xeon).", "Together these used 29 vCPU-minutes."]}}